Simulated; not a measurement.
{"formula": "CaBi2", "space_group": "Cmcm", "property": "the elastic constants, and the bulk, shear and Young's moduli, in HSE06+D3", "method": {"name": "small strains in HSE06, starting from the crystal as relaxed in HSE06+D3", "program": "dft", "run_in": "HSE06+D3", "as_run": ["The DFT code strained the relaxed crystal in HSE06+D3. Its stresses are corrected for a coarse k-mesh by runs of r²SCAN+rVV10. r²SCAN+rVV10 has next to no gap there, so a second coarse mesh checks that correction."], "in_general": "The crystal is relaxed in HSE06, with D3 dispersion if its ground state is in HSE06+D3 or has layers, chains or molecules, and strained slightly along each independent direction, in its magnetic order. Each cell's atoms are relaxed on a coarse k-mesh, and r²SCAN's change of stress on a fine one corrects for that, except in magnetic, correlated or nearly gapless insulators. The moduli are Hill's means at 0 K. The DFT code relaxes the crystal and each strained cell's atoms, and gives the stresses. Our own scripts combine them and fit the constants.", "caveats": ["Those differ slightly, which adds to the error of any difference between the runs, and can by itself fail a check."]}, "notes": ["The DFT code strained the relaxed crystal in HSE06+D3. Its stresses are corrected for a coarse k-mesh by runs of r²SCAN+rVV10. r²SCAN+rVV10 has next to no gap there, so a second coarse mesh checks that correction."], "values": {"bulk_modulus_in_HSE06+D3_in_GPa": 50, "shear_modulus_in_HSE06+D3_in_GPa": 27, "Young's_modulus_in_HSE06+D3_in_GPa": 68}, "structure": {"cell": {"a": 4.665, "b": 16.462, "c": 4.452}, "sites": [["Ca", "4c", 0, 0.0985, 0.25], ["Bi", "4c", 0, 0.4336, 0.25], ["Bi", "4c", 0, 0.7433, 0.25]], "relaxed_in": "HSE06+D3", "starting_structure": "a measured one from the Crystallography Open Database"}, "notes_on_the_results": {"notes": ["Elastic constants in GPa (atoms relaxed under strains of about 2%, x along a and y in the plane of a and b): C₁₁ = 87.6, C₁₂ = 22.5, C₁₃ = 49.8, C₂₂ = 77.0, C₂₃ = 33.8, C₃₃ = 83.4, C₄₄ = 32.7, C₅₅ = 36.9, C₆₆ = 22.4.", "A polycrystal, by Hill's mean: bulk modulus 50.4 GPa, shear modulus 26.7 GPa, Young's modulus 68.0 GPa, Poisson's ratio 0.28.", "With 189 k-points on the coarse mesh in place of 100, the bulk and shear moduli are 50.5 and 26.8 GPa, and single strains' stiffnesses move by up to 2%.", "Held at HSE06+D3's lattice and not its own, and with its atoms relaxed, r²SCAN+rVV10 gives a bulk modulus of 58.7 GPa and a shear modulus of 27.4 GPa."], "on_the_method": {"caveats": ["With 189 k-points on the coarse mesh in place of 100, the bulk and shear moduli are 50.5 and 26.8 GPa, and single strains' stiffnesses move by up to 2%."]}}, "run_times": {"this_calculation": ["r²SCAN+rVV10 relaxation in a fixed cell for the elastic constants, 7 runs (6 atoms, 15×15×15 k-mesh): from 56 s (4 steps) to 2.3 min (5 steps) on 16 vCPUs (AMD EPYC), summing to 12 min.", "HSE06+D3 relaxation in a fixed cell for the elastic constants, 6 runs (6 atoms, 100 k-points): from 2.5 min (4 steps) to 3.9 min (6 steps) on 16 vCPUs (AMD EPYC), summing to 20 min.", "r²SCAN+rVV10 single point for the elastic constants, 12 runs (6 atoms): from 6 s (100 k-points) to 10 s (189 k-points) on 4 vCPUs (AMD EPYC), summing to 96 s.", "r²SCAN+rVV10 single point for the elastic constants, 6 runs (6 atoms, 15×15×15 k-mesh): 26 to 87 s each on 16 vCPUs, summing to 5.0 min.", "HSE06+D3 single point for the elastic constants, 6 runs (6 atoms, 189 k-points): 1.7 to 3.6 min each on 16 vCPUs (AMD EPYC), summing to 15 min.", "Together these used 14 vCPU-hours."]}}